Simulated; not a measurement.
{"formula": "Y4Al4O11", "space_group": "Pm", "property": "Seebeck coefficient against doping and temperature", "of": {"carriers": "electrons"}, "method": {"name": "Boltzmann equation at a constant relaxation time, on r²SCAN's bands with spin–orbit coupling", "program": "The DFT code and BoltzTraP2 26.3.1", "known_error": "In our only tests with gaps over 1 eV in r²SCAN, on three oxides and TiCoSb, whose gaps reach 2.2 eV, it fell short of all 14 measured coefficients, typically by a third."}, "notes": ["BoltzTraP2 interpolated the bands from 161 k-points that symmetry leaves distinct, and misses further points near the edges by about 1 meV.", "Each mass is that of one parabolic band with as many electrons and the same conductivity or Seebeck coefficient.", "The values without an axis are for grains of all orientations side by side. In so low a symmetry the axes are the conductivity's principal ones, which are found anew at each doping and temperature.", "While one sign of carrier conducts, the coefficient depends on how the relaxation time changes with energy, and not on its length. The second set of values has scattering in proportion to the density of states, which in doped crystals missed measurements by more, nearly always falling short, and sometimes had the wrong sign.", "The highest power factor is sought among the dopings of 10¹⁷ to 10²¹ per cm³ that give the coefficient the carriers' own sign, and leave the Fermi level within 0.5 eV of the gap.", "Doping only moves the Fermi level in the static crystal's bands, which is crude at 10²¹ per cm³. Phonon drag and polarons are left out, and whether the crystal can be so doped or so heated isn't calculated.", "The remaining notes are on the crystal's structure and ground state.", "The gap in r²SCAN is typically 20 to 30% too narrow, by our tests."], "structure": {"cell": {"a": 5.176, "b": 7.346, "c": 5.321, "beta": 90.16}, "sites": [["Y", "1a", 0, 0, 0], ["Y", "1a", 0.4789, 0, 0.5011], ["Y", "1b", 0.4996, 0.5, 0.6038], ["Y", "1b", 0.9801, 0.5, 0.1088], ["Al", "2c", 0.4905, 0.2509, 0.0527], ["Al", "2c", 0.9896, 0.2525, 0.554], ["O", "1a", 0.571, 0, 0.075], ["O", "1a", 0.9085, 0, 0.5735], ["O", "1b", 0.4084, 0.5, 0.0314], ["O", "2c", 0.1967, 0.2087, 0.2599], ["O", "2c", 0.2845, 0.208, 0.7585], ["O", "2c", 0.6969, 0.2939, 0.3463], ["O", "2c", 0.7841, 0.2918, 0.8473]], "relaxed_in": "r²SCAN", "starting_structure": "a calculated one from the Open Quantum Materials Database"}, "values": {"net_doping_per_cm3": [1e+18, 1e+19, 1e+20, 1e+21], "seebeck_coefficient_microvolt_per_K": {"300 K": [-610, -412, -221, -66], "600 K": [-695, -497, -301, -120], "900 K": [-740, -541, -344, -153]}, "seebeck_coefficient_with_scattering_by_density_of_states_microvolt_per_K": {"300 K": [-553, -356, -170, -32], "600 K": [-641, -443, -248, -72], "900 K": [-690, -492, -295, -108]}, "seebeck_coefficient_by_axis_microvolt_per_K": {"best conducting": {"300 K": [-606, -408, -217, -66], "600 K": [-690, -492, -296, -118], "900 K": [-735, -536, -339, -149]}, "second": {"300 K": [-632, -434, -241, -63], "600 K": [-702, -504, -306, -109], "900 K": [-735, -537, -338, -139]}, "third": {"300 K": [-595, -397, -206, -73], "600 K": [-700, -502, -308, -149], "900 K": [-763, -565, -369, -186]}}, "conductivity_over_relaxation_time_1e18_per_ohm_m_s": {"300 K": [0.013, 0.13, 1.3, 10], "600 K": [0.011, 0.11, 1.1, 8.8], "900 K": [0.0087, 0.087, 0.86, 7.4]}, "conductivity_over_relaxation_time_by_axis_1e18_per_ohm_m_s": {"best conducting": {"300 K": [0.023, 0.23, 2.3, 18], "600 K": [0.019, 0.19, 1.8, 15], "900 K": [0.015, 0.15, 1.5, 13]}, "second": {"300 K": [0.0089, 0.089, 0.91, 8.7], "600 K": [0.0084, 0.084, 0.83, 7.0], "900 K": [0.0069, 0.068, 0.67, 5.6]}, "third": {"300 K": [0.0064, 0.064, 0.6, 4.2], "600 K": [0.005, 0.05, 0.48, 4.2], "900 K": [0.0044, 0.043, 0.43, 4.0]}}, "fermi_level_above_the_conduction_band_bottom_eV": {"300 K": [-0.12, -0.06, 0.01, 0.13], "600 K": [-0.3, -0.18, -0.06, 0.1], "900 K": [-0.5, -0.32, -0.14, 0.07]}, "conductivity_mass_in_electron_masses": {"300 K": [2.2, 2.2, 2.2, 2.7], "600 K": [2.6, 2.6, 2.7, 3.2], "900 K": [3.2, 3.2, 3.3, 3.8]}, "seebeck_mass_in_electron_masses": {"300 K": [2.5, 2.5, 2.5, 2.3], "600 K": [2.4, 2.4, 2.4, 2.3], "900 K": [2.2, 2.2, 2.2, 2.1]}, "highest_power_factor_over_relaxation_time_1e10_W_per_m_K2_s": {"300 K": 7.1, "600 K": 14, "900 K": 18}, "doping_at_that_power_factor_per_cm3": {"300 K": 3e+20, "600 K": 5e+20, "900 K": 7e+20}, "seebeck_coefficient_at_that_power_factor_microvolt_per_K": {"300 K": -149, "600 K": -168, "900 K": -181}, "gap_of_these_bands_eV": 2.27}, "ground_state": {"method": "r²SCAN", "program": "dft", "energy_above_hull_meV_per_atom": 81, "magnetic_order": "none"}, "notes_on_the_results": {"notes": ["The bands have a gap of 2.27 eV, against a gap of 2.27 eV without spin–orbit coupling.", "Within 0.3 eV of their bottom, the conduction bands have minima at the zone-boundary point k = (0.5, 0, −0.5) (one valley). Here k is in the reciprocal axes of the conventional cell. Valleys with a barrier of under 15 meV between them count as one."]}, "run_times": {"this_property": ["r²SCAN+SOC single point with band energies, 3 runs (19 atoms, 54 k-points): from 13 s (bands at 12 k-points) to 88 s (bands at 116 k-points) on 16 vCPUs (Intel Xeon), summing to 2.6 min.", "BoltzTraP2, band interpolation and Boltzmann transport (19 atoms, 12 bands, 161 irreducible k-points): 8 s on 4 vCPUs (Intel Xeon).", "BoltzTraP2, band interpolation and search for valleys (19 atoms, 12 bands, 161 irreducible k-points): 4 s on 4 vCPUs (Intel Xeon).", "Together these used 42 vCPU-minutes."]}}